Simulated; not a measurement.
{"formula": "C8H6CaO5", "space_group": "P2_1/c", "property": "electric field gradients and quadrupole couplings", "method": {"name": "r²SCAN+rVV10", "program": "dft", "known_error": "In our tests on 74 crystals, 83 quadrupole couplings of various elements lay typically 10% from the measured ones, and within 25% four times in five, though small ones can be far off."}, "notes": ["The gradients are for atoms at rest. Vzz is the tensor's principal value of largest size. A coupling is the size of eQVzz/h, for the isotope's tabulated quadrupole moment Q (Stone, IAEA, INDC(NDS)-0833, 2021). A site's number counts its element's sites in the structure's order.", "Our tests had no ²H. Where water or a CH₃, NH₃ or NH₄ group turns, a measured coupling is an average, and can be far smaller.", "The remaining notes are on the crystal's structure and ground state.", "The gap in r²SCAN+rVV10 is typically 20 to 30% too narrow, by our tests."], "caution": "Some of these results are doubtful; see the notes after them.", "structure": {"cell": {"a": 11.066, "b": 6.631, "c": 11.756, "beta": 98.19}, "sites": [["Ca", "4e", 0.0589, 0.1179, 0.1945], ["H", "4e", 0.1607, 0.5498, 0.9126], ["H", "4e", 0.1686, 0.1854, 0.4353], ["H", "4e", 0.353, 0.0977, 0.7609], ["H", "4e", 0.4197, 0.5878, 0.4692], ["H", "4e", 0.4073, 0.2012, 0.4408], ["H", "4e", 0.4391, 0.5505, 0.7929], ["C", "4e", 0.1513, 0.6175, 0.1881], ["C", "4e", 0.1855, 0.5955, 0.5108], ["C", "4e", 0.2733, 0.6385, 0.1511], ["C", "4e", 0.292, 0.7145, 0.57], ["C", "4e", 0.3698, 0.5165, 0.1992], ["C", "4e", 0.4068, 0.6941, 0.5364], ["C", "4e", 0.4854, 0.5427, 0.1686], ["C", "4e", 0.5034, 0.6863, 0.0862], ["O", "4e", 0.085, 0.7273, 0.6889], ["O", "4e", 0.1163, 0.0512, 0.7204], ["O", "4e", 0.1148, 0.6917, 0.4365], ["O", "4e", 0.1737, 0.0869, 0.0374], ["O", "4e", 0.1755, 0.081, 0.3782]], "relaxed_in": "r²SCAN+rVV10", "starting_structure": "a measured one from the Crystallography Open Database"}, "values": {"sites": {"Ca": {"Vzz_1e21_V_per_m2": 1.64, "asymmetry": 0.19, "isotope": "43Ca", "quadrupole_coupling_size_MHz": 1.61, "highest_NQR_line_MHz": 0.345}, "H1": {"Vzz_1e21_V_per_m2": 3.44, "asymmetry": 0.12, "isotope": "2H", "quadrupole_coupling_size_MHz": 0.238, "highest_NQR_line_MHz": 0.186}, "H2": {"Vzz_1e21_V_per_m2": 3.73, "asymmetry": 0.12, "isotope": "2H", "quadrupole_coupling_size_MHz": 0.257, "highest_NQR_line_MHz": 0.201}, "H3": {"Vzz_1e21_V_per_m2": 2.87, "asymmetry": 0.05, "isotope": "2H", "quadrupole_coupling_size_MHz": 0.198, "highest_NQR_line_MHz": 0.151}, "H4": {"Vzz_1e21_V_per_m2": 2.87, "asymmetry": 0.07, "isotope": "2H", "quadrupole_coupling_size_MHz": 0.199, "highest_NQR_line_MHz": 0.152}, "H5": {"Vzz_1e21_V_per_m2": 2.82, "asymmetry": 0.04, "isotope": "2H", "quadrupole_coupling_size_MHz": 0.195, "highest_NQR_line_MHz": 0.148}, "H6": {"Vzz_1e21_V_per_m2": 2.87, "asymmetry": 0.05, "isotope": "2H", "quadrupole_coupling_size_MHz": 0.198, "highest_NQR_line_MHz": 0.151}, "C1": {"Vzz_1e21_V_per_m2": 3.88, "asymmetry": 0.41}, "C2": {"Vzz_1e21_V_per_m2": 4.05, "asymmetry": 0.28}, "C3": {"Vzz_1e21_V_per_m2": 1.99, "asymmetry": 0.52}, "C4": {"Vzz_1e21_V_per_m2": 2.77, "asymmetry": 0.3}, "C5": {"Vzz_1e21_V_per_m2": 3.32, "asymmetry": 0.12}, "C6": {"Vzz_1e21_V_per_m2": 2.63, "asymmetry": 0.13}, "C7": {"Vzz_1e21_V_per_m2": 2.98, "asymmetry": 0.05}, "C8": {"Vzz_1e21_V_per_m2": 3.37, "asymmetry": 0.05}, "O1": {"Vzz_1e21_V_per_m2": -11.9, "asymmetry": 0.71, "Vzz_axis": "at 89° to its shortest bond (to C)", "isotope": "17O", "quadrupole_coupling_size_MHz": 7.38, "highest_NQR_line_MHz": 2.05}, "O2": {"Vzz_1e21_V_per_m2": -12.3, "asymmetry": 0.63, "Vzz_axis": "at 88° to its shortest bond (to C)", "isotope": "17O", "quadrupole_coupling_size_MHz": 7.63, "highest_NQR_line_MHz": 2.15}, "O3": {"Vzz_1e21_V_per_m2": -11.8, "asymmetry": 0.64, "Vzz_axis": "at 90° to its shortest bond (to C)", "isotope": "17O", "quadrupole_coupling_size_MHz": 7.31, "highest_NQR_line_MHz": 2.05}, "O4": {"Vzz_1e21_V_per_m2": -13.4, "asymmetry": 0.52, "Vzz_axis": "at 89° to its shortest bond (to C)", "isotope": "17O", "quadrupole_coupling_size_MHz": 8.28, "highest_NQR_line_MHz": 2.37}, "O5": {"Vzz_1e21_V_per_m2": -13.7, "asymmetry": 0.83, "Vzz_axis": "at 88° to the line to its nearest atom, an H", "isotope": "17O", "quadrupole_coupling_size_MHz": 8.49, "highest_NQR_line_MHz": 2.31}}}, "ground_state": {"method": "r²SCAN+rVV10", "program": "dft", "energy_above_hull_meV_per_atom": 144, "magnetic_order": "none"}, "notes_on_the_results": {"notes": ["By Löwdin's projections, O2's p orbital along the axis of Vzz holds 1.82 electrons, and the two across it 1.52 each on average; O4's p orbital along the axis of Vzz holds 1.83 electrons, and the two across it 1.51 each on average; O5's p orbital along the axis of Vzz holds 1.93 electrons, and the two across it 1.57 each on average. These counts move charge from anions to cations, so they compare only between sites with like neighbours, and to about 0.03 electron. In our tests such counts followed large changes of a gradient, but not always those of about 10%.", "Where the asymmetry is near 1, Vzz's sign and axis say little."]}, "run_times": {"this_property": ["r²SCAN+rVV10 single point with electric field gradients (80 atoms, 54 k-points): 33 s on 16 vCPUs (AMD EPYC).", "r²SCAN+rVV10 single point (80 atoms, 54 k-points): 48 s on 16 vCPUs (AMD EPYC).", "Together these used 22 vCPU-minutes."]}}